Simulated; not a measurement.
{"subject": "Segregation of Cl in place of Sc to the coincidence interface of Al3Sc(111) with Si-terminated 3C-SiC(111)", "series": ["Guests in place of Sc at the coincidence interface of Al3Sc(111) with Si-terminated 3C-SiC(111), in which the guest changes", "Cl in place of Sc at the interfaces of Al3Sc (L12), in which the other material or the faces that meet changes"], "method": "Plane-wave PAW r²SCAN, at a cutoff of 390 eV, with no spin–orbit coupling, zero-point energy or entropy. The periodic cell has 200 sites and one guest for every 1.16 nm² of the interface, 11.6 Å from its images. Its size is fixed, and its second interface, whose atoms are held, is 14.0 Å away across the Al3Sc. The learned potential PET-MAD proposed forms at the interface from 32 starts. r²SCAN relaxed 2 of those forms, mostly the likeliest to be lowest. The perfect crystal, in a cell of 108 sites, was searched likewise. Throughout, the perfect crystal included, the guest replaces one Sc atom. It may prefer another sort of site, which isn't compared here. A guest beside a vacancy wasn't tried, and a large one may lie lower there. Nor was it tried on the sites of the SiC or inside that, where it may lie lower. Relaxations ran to 0.015 eV/Å, looser than the program's default, on 4 k-points with a Gaussian smearing of 0.25 eV. Each energy is a single point on 20 k-points, at a smearing of 0.15 eV, with a search for lower electronic states, extrapolated to no smearing. In those the program solves a few k-points and interpolates to the rest, which isn't its default, and the search's trials take a coarser mesh. The other cells' meshes are about as dense. The other methods are such single points on r²SCAN's lowest structures, scaled to their own volume of Al3Sc: PBEsol (390 eV, lengths × 0.9961) and RPBE (390 eV, lengths × 1.0128). Neighbours are an element's atoms up to 1.25 times as far as its nearest. A segregation energy is a form's energy less that of the guest's lowest form in the perfect crystal, so a negative one means that the interface binds it. Whether the guest would dissolve or precipitate isn't tested.", "known_errors": "In our tests on 6 cases at interfaces, twice the area moved the lowest segregation energy by 0.04 eV on average (8% of the mean size, and at most 0.11 eV), and the change in the work of separation by 0.07 eV on average (8% of the mean size, and at most 0.18 eV). Harder searches on other potentials found a form over 0.05 eV lower, in the bulk or at the interface, in none of 20 random cases, and on the faces in 4 of 20. None of those tests had a compound wire or SiO2. ", "lab_check": "Too few measurements could be compared to pass or fail our segregation energies at interfaces. Against the only one, a loosely measured enthalpy at Al's interface with Al₂O₃, r²SCAN bound the guest too weakly, by 57% of the measured size.", "clean_interface": {"method": "r²SCAN", "surface_cells_of_wire_and_partner": [4, 13], "angle_between_their_shortest_lattice_vectors_deg": 13.9, "wire_strain_percent": 0, "partner_principal_strains_percent": [4.1, 4.1], "wire_thickness_A": 14.0, "partner_thickness_A": 10.4, "wire_atoms_in_a_full_layer": 16, "wire_atoms_added_at_the_interface": 0, "wires_outer_layers": [{"atoms": 16, "spacing_from_the_partners_first_layer_A": 2.46}], "pairs_across_the_interface": {"Al-C": {"shortest_A": 3.12}, "Al-Si": {"shortest_A": 2.53, "within_2.78_A": {"pairs_per_nm2": 7.8, "mean_A": 2.61}}, "Sc-C": {"shortest_A": 3.06}, "Sc-Si": {"shortest_A": 2.69, "within_3.37_A": {"pairs_per_nm2": 6.1, "mean_A": 2.88}}}, "work_of_separation_J_m2": 2.43, "work_of_parting_one_layer_within_the_wire_J_m2": 2.27, "found_by": "learned potentials' searches over translations and the number of the wire's formula units, with the lowest forms relaxed in r²SCAN. The orientation and termination were chosen, and the interface was kept sharp."}, "in_the_perfect_crystal": [{"form": "in place of Sc", "r²SCAN": {"site_without_the_guest": {"neighbours": "12 Al at a mean 2.89 Å", "Voronoi_volume_A3": 17.1}, "guest_to_neighbours_A": {"Al": [2.85, 2.85, 2.85, 2.85, 2.86, 2.86, 2.86, 2.86, 2.86, 2.86, 2.86, 2.86]}, "guest_Voronoi_volume_A3": 16.5, "largest_move_of_the_host_A": 0.04, "guest_Bader_charge_e": -1.07, "guest_Hirshfeld_moment_muB": 0.0}, "PBEsol": {"guest_Hirshfeld_moment_muB": 0.0}, "RPBE": {"guest_Hirshfeld_moment_muB": 0.0}}], "at_the_interface": [{"form": "in place of Sc, 0.6 Å from the plane (the tightest site)", "such_places_per_nm2": 0.86, "r²SCAN": {"site_without_the_guest": {"neighbours": "1 Si at a mean 2.69 Å and 9 Al at a mean 2.83 Å", "Voronoi_volume_A3": 17.0}, "guest_off_that_site_A": 0.88, "guest_to_neighbours_A": {"Si": [2.1], "Al": [2.89, 2.89, 2.89, 3.06, 3.06, 3.06, 3.36, 3.36, 3.36]}, "guest_Voronoi_volume_A3": 18.8, "largest_move_of_the_host_A": 0.29, "guest_Bader_charge_e": -0.97, "guest_Hirshfeld_moment_muB": 0.0, "segregation_energy_eV": -2.48}, "PBEsol": {"guest_Hirshfeld_moment_muB": 0.0}, "RPBE": {"guest_Hirshfeld_moment_muB": 0.0}}, {"form": "in place of Sc, 0.6 Å from the plane (the roomiest site)", "such_places_per_nm2": 2.59, "r²SCAN": {"site_without_the_guest": {"neighbours": "9 Al at a mean 2.91 Å, 3 Si at a mean 3.14 Å and 1 C at a mean 3.06 Å", "Voronoi_volume_A3": 17.9}, "guest_off_that_site_A": 1.29, "guest_to_neighbours_A": {"Si": [2.17], "Al": [2.35, 2.53], "C": [2.96, 3.07, 3.3]}, "guest_Voronoi_volume_A3": 19.1, "largest_move_of_the_host_A": 0.51, "guest_Bader_charge_e": -1.05, "guest_Hirshfeld_moment_muB": 0.0, "segregation_energy_eV": -1.55}}], "lowest_form": {"segregation_energy_eV": {"r²SCAN": -2.48, "PBEsol": -2.02, "RPBE": -1.94}, "agreement": "The methods agree on the sign. In r²SCAN, PBEsol and RPBE the interface binds the guest. They span 0.54 eV, or 22% of the largest."}, "cohesion": {"method": "The cell is parted between its two materials by 13 Å of vacuum, with a dipole correction, and relaxed. The change in the work of separation is the guest's energy on the faces less that in its lowest form at the interface (Rice and Wang's measure), so a positive one strengthens it and a negative one embrittles it. This is ideal brittle parting, with no plasticity, and it matters only as far as the guest gathers there. r²SCAN relaxed 3 of the potential's forms on the faces. The two materials stay joined at the cell's second interface.", "lab_check": "This sort missed its lab check, of the sign of a guest's effect on adhesion. With the guest in the lowest form that counted on either face, r²SCAN (in some cases r²SCAN+rVV10) had the right sign in 12 of 13 cases where it lowers a measured adhesion, and in 6 of 11 where it raises one (3 of 11 before we found values on oxides' faces unsound, and stopped counting them). With the guest kept on the wire's face those were 9 of 13 and 9 of 11. Most of the measurements are loose, and a bare face can be far more reactive than a real one.", "doubts": ["Some of these results are doubtful; see the notes after them."], "with_the_guest_on_the_face_of_the_wire": {"form": "1.5 Å beyond the outermost plane of the face of Al3Sc, with one Sc site left empty 2.3 Å away", "r²SCAN": {"site_without_the_guest": {"neighbours": "9 Al at a mean 2.88 Å"}, "guest_off_that_site_A": 2.32, "guest_to_neighbours_A": {"Al": [2.36, 2.37]}, "largest_move_of_the_host_A": 0.23, "guest_Bader_charge_e": -0.93, "guest_Hirshfeld_moment_muB": 0.0, "change_in_work_function_eV": 0.0, "segregation_energy_eV": -3.3}, "PBEsol": {"guest_Hirshfeld_moment_muB": 0.0}, "RPBE": {"guest_Hirshfeld_moment_muB": 0.0}, "change_in_work_of_separation_eV_per_guest": {"r²SCAN": -0.82, "PBEsol": -0.64, "RPBE": -0.88}, "at_this_coverage": {"r²SCAN": {"J_m2": -0.11, "percent_of_the_clean_work": -4.7}}, "agreement": "The methods agree on the sign. In r²SCAN, PBEsol and RPBE it lowers the work of this parting, which isn't the easiest. They span 0.24 eV, or 27% of the largest."}, "with_the_guest_on_the_face_of_the_other_material": {"form": "2.1 Å beyond the outermost plane of the face of SiC, with one Sc site left empty on the other face", "r²SCAN": {"site_without_the_guest": {"neighbours": "9 Al at a mean 2.88 Å"}, "guest_to_neighbours_A": {"Si": [2.07]}, "largest_move_of_the_host_A": 0.16, "guest_Bader_charge_e": -0.8, "guest_Hirshfeld_moment_muB": 0.07, "change_in_work_function_eV": 0.1, "segregation_energy_eV": -4.01}, "PBEsol": {"guest_Hirshfeld_moment_muB": 0.08}, "RPBE": {"guest_Hirshfeld_moment_muB": 0.0}, "change_in_work_of_separation_eV_per_guest": {"r²SCAN": -1.53, "PBEsol": -1.38, "RPBE": -1.62}, "at_this_coverage": {"r²SCAN": {"J_m2": -0.21, "percent_of_the_clean_work": -8.7}}, "agreement": "The methods agree on the sign. In r²SCAN, PBEsol and RPBE it lowers the work of separation of the interface. They span 0.24 eV, or 15% of the largest."}, "notes_on_the_results": {"doubts": ["In r²SCAN, PBEsol and RPBE, on the faces, the cell without the guest is magnetic, and the guest can change its moments.", "The clean Al3Sc parts more easily within itself, so this isn't where the joint would break, and its own atoms may also gain by staying on the other face."]}}, "structure": {"about": "The lowest form at the interface, relaxed in r²SCAN, in Å, from the guest outwards. The interface is normal to z.", "cell": [[11.558, 0.0, 0.0], [-5.779, 10.01, 0.0], [-5.779, 3.337, 24.418]], "atoms": "Cl 0.00 0.00 0.00; Si 0.00 0.00 2.10; Al -2.80 -0.17 -0.70; Al 1.26 2.51 -0.70; Al 1.55 -2.34 -0.70; Al -1.62 2.51 -0.64; Al -1.36 -2.66 -0.65; Al 2.99 0.15 -0.65; C -1.77 0.53 2.52; C 0.43 -1.80 2.52; C 1.35 1.27 2.52; Al -1.39 -0.87 -2.93; Al -0.06 1.64 -2.93; Al 1.45 -0.77 -2.93; Si -2.16 2.33 1.83; Si -0.93 -3.03 1.83; Si 3.10 0.71 1.83; Si -3.10 -0.73 1.81; Si 0.92 3.06 1.81; Si 2.19 -2.32 1.81; C -2.68 -2.52 2.48; C -0.83 3.59 2.48; C 3.53 -1.07 2.48; Sc -2.93 1.63 -3.02; Sc 0.06 -3.35 -3.02; Sc 2.88 1.73 -3.02; Si -1.79 0.52 4.40; Si 0.45 -1.81 4.40; Si 1.35 1.29 4.40; Al 4.41 -2.39 -0.63; Al -4.39 2.53 -0.65; Al 4.39 2.54 -0.66; Al 0.01 -5.07 -0.66; Al -4.31 -0.87 -2.98; Al 1.41 4.17 -2.98; Al 2.91 -3.31 -2.98; C -1.33 -1.28 4.99; C -0.44 1.79 4.99; C 1.78 -0.51 4.99; Al -1.50 4.19 -2.96; Al -2.87 -3.39 -2.96; Al 4.38 -0.79 -2.96; C -3.98 2.82 2.44; C -4.92 -0.26 2.38; C 2.24 4.39 2.38; C 2.69 -4.13 2.38; Al 1.45 0.84 -5.35; Al -1.45 0.83 -5.36; Al 0.01 -1.68 -5.36; Sc -5.63 -0.01 -0.57; Sc 2.81 4.88 -0.57; Sc 2.82 -4.87 -0.57; Si -2.67 -2.55 4.36; Si -0.86 3.59 4.36; Si 3.55 -1.04 4.36; Si 5.26 -1.59 1.81; Si -5.33 1.57 1.81; C -3.57 1.02 4.96; C 0.91 -3.61 4.96; C 2.68 2.59 4.96; Sc -2.88 -1.69 -5.33; Sc -0.02 3.34 -5.33; Sc 2.90 -1.65 -5.33; Si -4.00 2.82 4.35; Si -4.91 -0.26 4.32; Si 2.24 4.39 4.32; Si 2.69 -4.13 4.32; Si -4.46 4.61 1.81; Al -5.77 1.65 -2.98; Al -4.32 4.18 -2.98; Si 4.53 -4.66 1.81; Al -4.33 0.82 -5.36; Al 2.88 3.34 -5.37; Al 1.46 -4.16 -5.37; C -2.66 4.09 4.95; Al -2.89 3.34 -5.37; Al -1.44 -4.18 -5.37; Al 4.34 0.84 -5.37; C -4.45 -2.04 4.95; C 0.46 4.88 4.95; C 4.00 -2.84 4.95; C 5.78 -3.34 2.46; Si -1.32 -1.28 6.88; Si -0.44 1.79 6.88; Si 1.78 -0.51 6.88; Sc 5.78 -3.34 -3.02; C 0.00 0.00 7.50; Al 5.65 -5.01 -0.63; Sc 0.00 0.00 -7.73; Al 7.29 -2.62 -0.63; C -7.12 2.04 2.44; Si -3.56 1.01 6.86; Si 0.91 -3.59 6.86; Si 2.66 2.58 6.86; Si 5.78 -3.34 4.35; Al 4.33 -4.16 -5.37; Al 5.79 -1.67 -5.37; C -3.09 -0.78 7.46; C 0.88 3.08 7.46; C 2.23 -2.29 7.46; C -2.23 2.29 7.47; C -0.86 -3.08 7.47; C 3.11 0.79 7.47; Al -2.88 0.01 -7.72; Al 1.45 2.49 -7.72; Al 1.44 -2.50 -7.72; Al -1.46 -2.50 -7.73; Al -1.43 2.52 -7.73; Al 2.90 -0.02 -7.73; C -5.77 3.34 4.95; C -6.68 0.26 4.95; Si -4.44 -2.06 6.85; Si 0.45 4.88 6.85; Si 4.01 -2.82 6.85; Si -2.66 4.11 6.85; C -6.22 5.15 2.44; Sc -5.78 3.34 -5.33; Si -7.11 2.06 4.35; Si 7.56 -3.76 1.81; Si -7.53 3.84 1.81; Al -7.24 4.17 -2.98; Si -6.22 5.14 4.35; Al -4.33 2.52 -7.72; Al -0.01 -5.01 -7.72; Al 4.33 -2.50 -7.73; Al 4.35 2.49 -7.72; C -3.99 -3.86 7.44; C -1.34 5.39 7.44; C 5.34 -1.53 7.44; C -5.33 1.54 7.48; Si 0.00 0.00 9.40; Si -6.66 0.26 6.86; Si -5.77 3.34 6.86; Sc 2.90 -4.99 -7.76; Sc 5.80 -0.01 -7.76; C -4.45 4.62 7.48; Si -3.10 -0.80 9.35; Si 0.86 3.09 9.35; Si 2.25 -2.29 9.35; Si -2.21 2.35 9.36; Si -0.92 -3.09 9.36; Si 3.15 0.74 9.36; Al 7.22 -4.18 -5.37; Al 0.03 1.71 -10.06; Al -1.49 -0.83 -10.06; Al 1.47 -0.88 -10.06; C -1.77 0.47 10.04; C 0.48 -1.77 10.04; C 1.30 1.30 10.04; C -2.67 -2.61 9.93; C -0.92 3.62 9.93; C 3.60 -1.01 9.93; Sc -2.84 1.75 -10.12; Sc 2.94 1.59 -10.12; Sc -0.09 -3.33 -10.12; Al 5.78 -5.01 -7.73; Al 7.23 -2.50 -7.73; Si -5.30 1.52 9.39; Si -1.33 5.43 9.34; C -7.99 5.66 4.95; C -4.83 -0.28 9.93; Al 2.86 -3.32 -10.14; Al 4.36 -0.88 -10.13; C -3.98 2.87 10.04; C -7.55 3.85 7.48; Si -6.18 -1.56 9.34; Si -4.44 4.65 9.39; Al 1.42 -5.79 -10.07; Al 5.84 1.67 -10.07; C 5.78 -3.34 9.86; Si -8.00 5.64 6.85; C -3.12 5.96 9.93; Al -1.48 -0.68 11.94; Al 0.16 1.62 11.94; Al 1.33 -0.94 11.94; Sc 5.78 -3.34 -10.09; Sc -2.96 1.63 11.95; C -7.08 2.01 10.04; Al 4.37 -5.80 -10.13; Al 7.26 -0.81 -10.13; Si -7.58 3.83 9.39; Sc 8.66 -5.01 -7.76; Al -2.88 -3.04 11.96; Al -1.18 4.02 11.96; Al 4.08 -0.98 11.96; Al -4.59 -0.73 11.93; C -6.27 5.13 10.04; Al -4.33 3.96 12.05; Al -5.95 1.78 12.05; Al 8.62 -3.33 -10.13; Al 7.23 -5.87 -10.13; Sc 5.78 -3.34 12.06; Al -2.85 6.39 11.93; C -9.38 4.32 9.93; Al -7.04 4.27 12.05; Sc -5.70 6.62 11.95; Sc -8.66 1.75 11.95; Si -9.81 6.13 9.34; Al 10.09 -5.88 -10.07; Al -9.89 4.34 11.93"}, "run_times": ["relaxations with the learned potential PET-MAD, which propose the guest's sites, 3 runs (108 to 200 atoms): 102 to 316 s each on 16 vCPUs (AMD EPYC, Intel Xeon).", "r²SCAN relaxation, 7 runs (108 to 200 atoms): 45 to 290 s each on 8 vCPUs (AMD EPYC, AMD EPYC 9755, Intel Xeon).", "r²SCAN single point, with a search for lower electronic states, in the DFT code, 2 runs (108 atoms): 245 to 401 s each on 8 vCPUs (AMD EPYC, Intel Xeon).", "PBEsol stresses of the perfect crystal, for its lattice, in the DFT code (4 atoms): 5 s on 16 vCPUs (AMD EPYC).", "PBEsol single point, with a search for lower electronic states, in the DFT code, 2 runs (108 atoms): 123 to 387 s each on 8 vCPUs (AMD EPYC, Intel Xeon).", "RPBE stresses of the perfect crystal, for its lattice, in the DFT code (4 atoms): 5 s on 16 vCPUs (AMD EPYC).", "RPBE single point, with a search for lower electronic states, in the DFT code, 2 runs (108 atoms): 66 to 108 s each on 8 vCPUs (AMD EPYC).", "r²SCAN single point, with a search for lower electronic states, in the DFT code, 3 runs (200 atoms): 25 to 62 s each on one H200.", "r²SCAN single point, with a search for lower electronic states, in the DFT code, 2 runs (200 atoms): 296 to 456 s each on 16 vCPUs (AMD EPYC, Intel Xeon).", "PBEsol single point, with a search for lower electronic states, in the DFT code (200 atoms): 220 s on 16 vCPUs (AMD EPYC).", "PBEsol single point, with a search for lower electronic states, in the DFT code, 2 runs (200 atoms): 20 s each on one H200.", "RPBE single point, with a search for lower electronic states, in the DFT code (200 atoms): 244 s on 16 vCPUs (AMD EPYC).", "RPBE single point, with a search for lower electronic states, in the DFT code, 2 runs (200 atoms): 20 to 24 s each on one H200.", "r²SCAN relaxation, in which at least one calculation stopped for want of memory, 8 runs: 360 to 1,331 s each on 8 vCPUs (AMD EPYC, AMD EPYC 9755, Intel Xeon).", "r²SCAN relaxation, 2 runs (200 atoms): 13 to 16 s each on one H200.", "r²SCAN relaxation, 5 runs (200 atoms): 307 to 453 s each on 16 vCPUs (AMD EPYC, Intel Xeon).", "r²SCAN single point, with a search for lower electronic states, in the DFT code, 2 runs (200 atoms): 317 to 1,107 s each on 32 vCPUs (AMD EPYC, Intel Xeon).", "r²SCAN single point, with a search for lower electronic states, in the DFT code, 2 runs (200 atoms): 28 to 56 s each on one H100.", "r²SCAN relaxation (200 atoms): 15 s on one H100.", "PBEsol single point, with a search for lower electronic states, in the DFT code, 2 runs (200 atoms): 26 to 43 s each on one H100.", "RPBE single point, with a search for lower electronic states, in the DFT code, 2 runs (200 atoms): 22 to 55 s each on one H100."]}